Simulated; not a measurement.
{"formula": "Ag(NO3)2", "space_group": "C2/c", "property": "band gap", "method": {"name": "HSE06, without phonons or spin–orbit coupling", "program": "dft", "known_error": "We have no test on such magnets, and in our tests on 44 magnetic insulators of 3d metals HSE06 missed the measured gap by 0.7 eV on average."}, "notes": ["Whether the gap is direct is judged in the zone of the magnetic cell, which is twice as large as the crystal's primitive cell and folds its bands.", "The remaining notes are on the crystal's structure and ground state.", "A non-collinear magnetic order, of which none was calculated, may be lower.", "r²SCAN+rVV10 can choose the wrong magnetic order, or give one to a crystal that really has none."], "caution": "The crystal's structure or ground state is in some doubt; see the notes after the results.", "values": {"band_gap_eV": 1.54, "gap_type": "direct", "least_direct_gap_eV": 1.54, "sizes_of_the_largest_moments_within_atomic_spheres_μB": {"Ag": 0.5}}, "structure": {"cell": {"a": 8.279, "b": 9.443, "c": 7.256, "beta": 120.66}, "sites": [["Ag", "4e", 0, 0.0916, 0.25], ["N", "8f", 0.2396, 0.3442, 0.2069], ["O", "8f", 0.1246, 0.0755, 0.6604], ["O", "8f", 0.1449, 0.3715, 0.0185], ["O", "8f", 0.2212, 0.237, 0.2975]], "relaxed_in": "r²SCAN+rVV10", "starting_structure": "a calculated one from the Alexandria database"}, "ground_state": {"method": "r²SCAN+rVV10", "program": "dft", "energy_above_hull_meV_per_atom": 52, "band_gap_eV": 0.28, "magnetic_order": "antiferromagnetic"}, "notes_on_the_results": {"notes": ["The remaining notes are on the crystal's structure and ground state.", "The crystal's strongest bonds, judged by their lengths, formed layers before its relaxation, and now form a three-dimensional network.", "The crystal lies 52 meV per atom above another structure of this formula, one built by analogy with a form of PdN₂O₆, in space group P2_1/c."]}, "run_times": {"this_property": ["HSE06 single point with band energies, 2 runs (36 atoms, 20 k-points, spin-polarised): 96 s (bands at 6 k-points) and 98 s (bands at 5 k-points) on 16 vCPUs (AMD EPYC)."]}}